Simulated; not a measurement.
{"formula": "Y3RuAu2", "space_group": "P4/mmm", "property": "electric field gradients and quadrupole couplings", "method": {"name": "r²SCAN", "program": "dft", "known_error": "These runs use's own PAW data, which differ from the ground state's."}, "notes": ["The gradients are for atoms at rest. Vzz is the tensor's principal value of largest size. A coupling is the size of eQVzz/h, for the isotope's tabulated quadrupole moment Q (Stone, IAEA, INDC(NDS)-0833, 2021). A site's number counts its element's sites in the structure's order.", "Spin–orbit coupling is left out, which can move the gradients at and beside Au. In our tests it moved some heavy elements' by next to nothing, and Bi's in Bi₂Se₃ by over half."], "caution": "Some of these results are doubtful; see the notes after them.", "values": {"sites": {"Y1": {"Vzz_1e21_V_per_m2": -1.53, "asymmetry": 0.0}, "Y2": {"Vzz_1e21_V_per_m2": 0.69, "asymmetry": 0.0}, "Ru": {"Vzz_1e21_V_per_m2": 2.9, "asymmetry": 0.0, "isotope": "101Ru", "quadrupole_coupling_size_MHz": 32.2, "highest_NQR_line_MHz": 9.66}, "Au": {"Vzz_1e21_V_per_m2": -5.11, "asymmetry": 0.0, "Vzz_axis": "along c", "isotope": "197Au", "quadrupole_coupling_size_MHz": 67.6, "highest_NQR_line_MHz": 33.8}}}, "structure": {"cell": {"a": 3.492, "c": 10.752}, "sites": [["Y", "1a", 0, 0, 0], ["Y", "2g", 0, 0, 0.3466], ["Ru", "1d", 0.5, 0.5, 0.5], ["Au", "2h", 0.5, 0.5, 0.1722]], "relaxed_in": "r²SCAN", "starting_structure": "a calculated one from the Alexandria database"}, "ground_state": {"method": "r²SCAN", "program": "dft", "energy_above_hull_meV_per_atom": 19, "magnetic_order": "none"}, "notes_on_the_results": {"notes": ["By Löwdin's projections in the DFT code, Au's d orbitals hold 9.61 electrons, and dxy + dx²−y² − (dxz + dyz)/2 − dz² is +0.01, with z along the axis of Vzz. These counts move charge from anions to cations, so they compare only between sites with like neighbours, and to about 0.03 electron. A positive imbalance makes Vzz more positive, but uneven p orbitals, which aren't counted, often outweigh it.", "The gradient at Au is less sure than the known error says. Those of linear gold(I) were 11 to 38% too small, and those of square-planar gold(III) up to 1.9 mm/s off, most of all where the measured one is near zero.", "At Y1, Y2 and Ru, a coarser mesh of k-points may change the gradient by up to a quarter, or by 0.04 × 10²¹ V/m² where it is small."]}, "run_times": {"this_property": ["r²SCAN single point with electric field gradients (6 atoms, 2,890 k-points): 1.7 min on 4 vCPUs (Intel Xeon).", "r²SCAN single point with electric field gradients on a coarser k-mesh as a check (6 atoms, 1,352 k-points): 20 s on 4 vCPUs (Intel Xeon).", "r²SCAN single point (6 atoms, 726 k-points): 15 s on 4 vCPUs (AMD EPYC).", "Together these used 9.2 vCPU-minutes."]}}